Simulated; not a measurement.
{"formula": "PtGeF6", "space_group": "C2/m", "property": "refractive index and optical absorption", "method": {"name": "r²SCAN+rVV10 by independent particles, moved to HSE06's gap, without excitons, local fields, phonons or spin–orbit coupling", "program": "dft", "known_error": "In our tests on 54 crystals with direct gaps over 1.2 eV, it missed the refractive index measured below the gap by 3% on average, while Abbe numbers were about a quarter too high, and absorption near the edge was often only half the measured."}, "notes": ["Local fields would lower the index and the absorption most for light polarised perpendicular to its layers. In our tests on four layered semiconductors, that index less the one within the layers was 0.2 to 0.6 too high, so a large birefringence may be half the real one, and a small one many times too small or of the wrong sign. If p, d or f levels of Pt form a band edge, spin–orbit coupling mixes them, which can brighten a weak or forbidden transition, though not one that parity forbids, and can shrink the spread between polarisations.", "If this gap lies between the filled and the empty d levels of Pt, excitations within that shell can absorb light far below it.", "The onsets share the error of HSE06's gap. We have no test on such crystals, and in our tests on nine compounds of Pd, Pt or Ir without moments, none an oxide, fluoride or chloride, HSE06 missed the measured gap by 0.3 eV on average, either way.", "Coordinates of k are in the reciprocal axes of the conventional cell.", "The remaining notes are on the crystal's structure and ground state.", "In our tests on compounds of Rh, Ir, Pd, Pt or Au with oxygen or a halogen, the gap in r²SCAN+rVV10 was typically 30 to 50% narrower than HSE06's, which may itself be too wide.", "With spin–orbit coupling a gap in r²SCAN+rVV10 is usually too narrow, so it needn't be nearer the real one than the gap without."], "caution": "Some of these results are doubtful; see the notes after them.", "values": {"refractive_index_at_long_wavelengths": 1.62, "electronic_permittivity": 2.64, "refractive_index_at_589_nm": 1.64, "refractive_index_at_589_nm_by_polarisation": {"at 53° from a": 1.6, "along b": 1.65, "at 33° from c": 1.68}, "birefringence_at_long_wavelengths": 0.079, "birefringence_at_589_nm": 0.083, "abbe_number": 48, "onset_of_direct_absorption_at_1_per_μm_eV": 3.65, "onset_above_band_gap_eV": 0.02, "onset_of_direct_absorption_at_10_per_μm_eV": 6.84, "direct_absorption_at_589_nm_per_μm": 0, "efficiency_of_an_ideal_solar_cell_0.5_μm_thick_by_direct_absorption_percent": 0.6}, "structure": {"cell": {"a": 8.929, "b": 5.308, "c": 4.56, "beta": 109.4}, "sites": [["Pt", "2a", 0, 0, 0], ["Ge", "2d", 0, 0.5, 0.5], ["F", "4i", 0.335, 0, 0.6142], ["F", "8j", 0.0959, 0.2535, 0.7921]], "relaxed_in": "r²SCAN+rVV10", "starting_structure": "a calculated one from the Alexandria database"}, "ground_state": {"method": "r²SCAN+rVV10", "program": "dft", "energy_above_hull_meV_per_atom": 48, "magnetic_order": "none"}, "notes_on_the_results": {"notes": ["Every transition is moved up by 1.57 eV, which makes the least direct gap 3.63 eV, as in HSE06. That is also its band gap.", "The transition across r²SCAN+rVV10's least direct gap, at a point near k = (0, 0.46, 0.5), is weak: its Kane energy 2|p|²/m is 0.03 eV, as a mean over polarisations. No transition at that point up to 3.0 eV higher has a mean Kane energy of 1 eV.", "Some polarisation reaches 1 per μm at 3.63 eV, and each has done so by 4.36 eV. But they don't all reach it at once until 6.41 eV.", "Up to 11 eV, the mean ε₂, smoothed by 0.1 eV, has peaks of 1.4 at 7.2 eV and 4.1 at 10.1 eV.", "Spin–orbit coupling, which is left out, narrows the least direct gap by 0.14 eV, and may move the onsets by as much.", "The remaining notes are on the crystal's structure and ground state.", "The crystal's relaxation began in space group P-1 with 8 atoms in the primitive cell, and ended within 0.03 Å of the higher symmetry of space group C2/m."]}, "run_times": {"this_property": ["HSE06 single point with band energies (8 atoms, 105 k-points, bands at 8 k-points): 6 s on 16 vCPUs (AMD EPYC).", "r²SCAN+rVV10 single point with independent-particle optics (8 atoms, 180 k-points, 45-point k-mesh for the optics, 66 bands, k·p interpolation between the k-points): 30 s on 4 vCPUs (AMD EPYC).", "r²SCAN+rVV10 single point with independent-particle optics (8 atoms, 180 k-points, 1 k-point for the optics, 17 empty bands): 15 s on 4 vCPUs (AMD EPYC).", "Together these used 4.6 vCPU-minutes."]}}